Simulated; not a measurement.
{"formula": "CsKPbO3", "space_group": "C2/c", "property": "refractive index and optical absorption", "method": {"name": "r²SCAN by independent particles, moved to HSE06's gap, without excitons, local fields, phonons or spin–orbit coupling", "program": "dft", "known_error": "In our tests on 54 crystals with direct gaps over 1.2 eV, it missed the refractive index measured below the gap by 3% on average, while Abbe numbers were about a quarter too high, and absorption near the edge was often only half the measured."}, "notes": ["If p, d or f levels of Pb form a band edge, spin–orbit coupling mixes them, which can brighten a weak or forbidden transition, though not one that parity forbids, and can shrink the spread between polarisations.", "The onsets share the error of HSE06's gap. In our tests on 150 semiconductors to which it gave 1 to 4 eV, HSE06 missed the measured gap by 0.3 eV on average, and was up to about 1 eV too narrow in ionic ones.", "The remaining notes are on the crystal's structure and ground state.", "The gap in r²SCAN is typically 20 to 30% too narrow, by our tests."], "caution": "The crystal's structure or ground state is in some doubt; see the notes after the results.", "structure": {"cell": {"a": 6.503, "b": 12.722, "c": 6.103, "beta": 100.03}, "sites": [["Cs", "4e", 0, 0.243, 0.25], ["K", "4e", 0, 0.9165, 0.25], ["Pb", "4e", 0, 0.5544, 0.25], ["O", "4e", 0, 0.7145, 0.25], ["O", "8f", 0.2074, 0.4661, 0.4921]], "relaxed_in": "r²SCAN", "starting_structure": "a guess, made by putting other elements into another crystal's structure, and relaxing or resizing it with learned potentials"}, "values": {"refractive_index_at_long_wavelengths": 1.88, "electronic_permittivity": 3.53, "refractive_index_at_589_nm": 1.95, "refractive_index_at_589_nm_by_polarisation": {"at 5° from a": 1.88, "nearly perpendicular to the ab plane": 1.98, "along b": 1.99}, "birefringence_at_long_wavelengths": 0.094, "birefringence_at_589_nm": 0.11, "abbe_number": 13, "onset_of_direct_absorption_at_1_per_μm_eV": 2.97, "onset_above_band_gap_eV": 0.11, "onset_of_direct_absorption_at_10_per_μm_eV": 3.61, "direct_absorption_at_589_nm_per_μm": 0, "efficiency_of_an_ideal_solar_cell_0.5_μm_thick_by_direct_absorption_percent": 4.8}, "ground_state": {"method": "r²SCAN", "program": "dft", "energy_above_hull_meV_per_atom": 0, "magnetic_order": "none"}, "notes_on_the_results": {"notes": ["Every transition is moved up by 1.04 eV, which makes the least direct gap 2.86 eV, as in HSE06. That is also its band gap.", "The transition across r²SCAN's least direct gap, at Γ, is weak: its Kane energy 2|p|²/m is 0.39 eV, as a mean over polarisations. That is summed over the 2 transitions within about 0.03 eV of the lowest. No transition at that point up to 3.0 eV higher has a mean Kane energy of 1 eV.", "Some polarisation reaches 1 per μm at 2.88 eV, and at 3.29 eV all of them do, a spread of 0.41 eV. The first polarisation lies nearly perpendicular to the ab plane and the last along b, 90° apart.", "Up to 10 eV, the mean ε₂, smoothed by 0.1 eV, has 5 peaks, of which the lowest in energy and the most prominent are 2.4 at 4.3 eV, 2.2 at 5.9 eV, 2.7 at 6.7 eV and 2.6 at 7.4 eV.", "Sunlight (AM1.5G) offers 2.7 mA/cm² above the band gap of 2.86 eV, of which a film 500 nm thick on a mirror, with no reflection at its front, absorbs 2.0. With only the radiative loss of a perfect absorber with that gap, a film's efficiency would be 4.8%.", "The remaining notes are on the crystal's structure and ground state.", "Learned potentials relaxed some other structures of this formula and put them higher, and DFT didn't calculate them, so one may still be lower."]}, "run_times": {"this_property": ["HSE06 single point with band energies (12 atoms, 36 k-points, bands at 5 k-points): 21 s on 16 vCPUs (Intel Xeon).", "r²SCAN single point with independent-particle optics (12 atoms, 80 k-points, 98 bands, k·p interpolation between the k-points): 94 s on 4 vCPUs (Intel Xeon).", "r²SCAN single point with independent-particle optics (12 atoms, 80 k-points, 1 k-point for the optics, 20 empty bands): 30 s on 4 vCPUs (Intel Xeon).", "Together these used 14 vCPU-minutes."]}}